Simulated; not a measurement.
{"formula": "LiIr(SO4)2", "space_group": "C2/m", "property": "Bader charges", "method": {"name": "r²SCAN, with Bader's analysis of the density", "program": "our DFT code", "known_error": "In our tests on over 100 crystals, our DFT code's and VASP's mean charges of an element differed by 0.01 e in the median, and by about 0.3 e at most, in perchlorates, where our DFT code's match a calculation with all the electrons."}, "notes": ["Sites are numbered by element in the order of the structure's list, and are given only where an element's atoms differ by 0.05 e or more.", "A Bader charge is not an oxidation state: in a salt it's usually smaller, and in an alloy it also counts how the atoms share the space.", "Our own script averages the atoms' charges, and gives any maximum of the density on a bond between two like atoms of a non-metal or metalloid to those atoms.", "The values leave out spin–orbit coupling.", "The remaining notes are on the crystal's structure and ground state.", "In our tests on compounds of Rh, Ir, Pd, Pt or Au with oxygen or a halogen, the gap in r²SCAN was typically 30 to 50% narrower than HSE06's, which may itself be too wide."], "structure": {"cell": {"a": 7.921, "b": 5.176, "c": 6.524, "beta": 92.04}, "sites": [["Li", "2a", 0, 0, 0], ["Ir", "2c", 0, 0, 0.5], ["S", "4i", 0.346, 0, 0.2664], ["O", "4i", 0.2413, 0, 0.0829], ["O", "4i", 0.2547, 0, 0.4611], ["O", "8j", 0.04, 0.2654, 0.7329]], "relaxed_in": "r²SCAN", "starting_structure": "a calculated one, made by putting other elements into a structure from the Materials Project or the Crystallography Open Database and relaxing it with the learned potential PET-OMat"}, "values": {"mean_charges_e": {"Li": 0.93, "Ir": 1.63, "S": 4.06, "O": -1.33}, "charges_of_unlike_sites_e": {"O1": -1.4, "O2": -1.31, "O3": -1.31}, "mean_basin_volumes_Å3": {"Li": 3.3, "Ir": 13.3, "S": 3.6, "O": 13.7}}, "ground_state": {"method": "r²SCAN", "program": "our DFT code", "energy_above_hull_meV_per_atom": 6, "magnetic_order": "none"}, "run_times": {"this_property": ["Our DFT code, r²SCAN single point with Bader charges (12 atoms, 288 k-points): 14 s on 4 vCPUs (AMD EPYC)."]}}